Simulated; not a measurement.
{"material": "amorphous SiO₂/largely crystalline HfO₂ with an oxide layer of 50% Ti and 50% U", "family": "dipole layers between amorphous silica and largely crystalline hafnia", "design": {"dopant": "U", "codopant": "Ti", "share": 50}, "added_cations_1e14_per_cm2": {"Ti": 3.63, "U": 3.63}, "method": "Learned potentials made this structure. NEP89 quenched the two films, and PET-MAD relaxed them, and then, with every mass set to 25 u, melted the middle of the stack at 5000 K, held it at 3200 K for 4.5 ps, cooled it to 1400 K in 9 ps and then to 100 K, and relaxed it. r²SCAN at 500 eV (PAW, Γ point, dipole correction) then relaxed it for up to 12 steps, towards 0.12 eV/Å. Atoms tagged 0 stayed where the potentials put them, and those tagged 2 moved as one body. The undoped stacks' and crystalline oxides' values were calculated beforehand in the DFT code, with the same PAW files. A threshold shift is the vacuum step of a blank, which is the same stack with a layer of HfO₂, less this stack's.", "check_against_measurements": "This method missed its check: for six elements, differences between mean shifts were 0.32 V off, where 0.25 was allowed and predicting no change gives 0.44. That supports a large change's direction, and not its size. The other quantities are unchecked. Measured with Ti alone, in other stacks: about +0.25 V for 1 nm of its oxide (Maeng et al., Applied Physics Letters 96, 082905, 2010). No measured shift was compared for U.", "limits": "There is no silicon channel, gate metal or fixed charge, and the layer was put at the interface by hand. The potentials have no explicit long-range electrostatics. PET-MAD's energies favour large dipoles more than r²SCAN's do, so it probably exaggerates differences between layers. The slab's free faces can set its gap. The melt's height is fixed by an assumed volume for each oxide, which the added thickness mostly repeats.", "note": "This is one small glass. Its step scatters from glass to glass by 0.6 to 1.2 V, depending on the layer, so only the mean of many is a prediction. A state's shares are as the DFT code divides it among the atoms, and another division would give other shares.", "zero_of_the_shifts": "The blank only adds HfO₂ to HfO₂, which should shift nothing, yet its vacuum step lies 0.26 ± 0.05 V from that of the stack with no layer, for an unknown cause. So the zero of these shifts is unsure by about that much, and those from the blank were mostly more negative than the measured ones. This layer's mean shift is negative from the blank and positive from the stack with no layer, so the calculation doesn't show which way it moves a threshold.", "threshold_shift_of_all_cells_V": {"mean": -0.193, "standard_error": 0.068, "cells": 116, "mean_from_the_stack_with_no_layer": 0.072}, "r2SCAN": {"vacuum_step_hafnia_less_silica_eV": -2.17, "slab_gap_eV": 1.481, "highest_filled_state_shares": {"Si": 0.01, "O": 0.78, "Hf": 0.0, "U": 0.18, "Ti": 0.02}, "lowest_empty_state_shares": {"Si": 0.0, "O": 0.12, "Hf": 0.01, "U": 0.87, "Ti": 0.0}, "threshold_shift_V": 0.765, "largest_force_left_eV_per_angstrom": 0.114, "dopants": {"Ti": {"effective_coordination_number": 4.36, "oxygen_bond_angstrom": 1.871, "share_of_its_oxygens_on_Si": 0.19, "share_of_its_oxygens_on_Hf": 0.44}, "U": {"effective_coordination_number": 3.67, "oxygen_bond_angstrom": 1.956, "share_of_its_oxygens_on_Si": 0.21, "share_of_its_oxygens_on_Hf": 0.26}}, "Si_O_Si_bridges": 44, "oxygens_on_one_Si": 8, "O_O_bonds": 0}, "structure_from_the_learned_potentials": {"cell_angstrom": [10.5, 10.5, 30.0], "elements": "Si O Si O O Si Si O Si O O O O Si O Si O O O O Si O Si O O Si Si Si O O O O Si O O Si O O O Si O O O Si O Si O O O O O O O Si Si O O O O O O O Si Si Si O Si O O Si O O O Hf O O O Hf Hf O Hf O O O O O O O O O O Hf O O O Hf O O O Hf O O O O O Hf O O O Hf O Hf O Hf Hf O Hf O O O O O Hf Hf O Hf Hf O O O Hf O Hf Hf O O Hf O O O Hf O Hf Hf O O U O Ti Ti U O O O O O O O O O Ti O O U O O O O O Ti U O", "tags": "0000110001101111111110100001111010101101010011010100110011100000000011001221112122121221222111111121221122212212212212111222111122122112212221111111111111111111111111111111", "positions_angstrom": [[4.75, 7.036, 8.797], [2.42, 5.132, 6.051], [0.911, 1.338, 6.316], [9.968, 1.146, 5.547], [8.267, 0.852, 12.186], [7.308, 5.656, 9.431], [4.015, 5.354, 6.428], [6.361, 6.863, 9.007], [9.177, 10.267, 5.98], [10.026, 7.988, 9.636], [4.175, 0.068, 17.4], [8.077, 5.046, 8.149], [1.208, 5.275, 14.685], [4.23, 0.738, 11.084], [6.375, 4.631, 10.226], [1.417, 9.476, 13.082], [2.289, 4.196, 10.732], [10.23, 6.751, 11.997], [4.49, 0.92, 9.5], [2.072, 8.84, 9.551], [1.296, 4.67, 9.543], [4.184, 5.686, 8.037], [3.072, 8.493, 10.782], [8.884, 2.545, 8.261], [4.571, 6.675, 5.64], [6.017, 2.934, 6.403], [1.333, 4.062, 6.644], [6.983, 1.588, 11.563], [2.068, 8.38, 12.045], [4.577, 3.642, 11.746], [4.031, 9.671, 11.269], [9.097, 10.41, 7.62], [1.126, 3.808, 13.962], [2.568, 8.235, 5.659], [2.967, 1.679, 11.42], [8.727, 3.839, 7.288], [0.157, 10.194, 12.366], [7.002, 1.298, 9.944], [7.56, 3.459, 6.199], [9.264, 7.555, 10.967], [10.188, 4.301, 6.651], [7.114, 3.122, 12.053], [1.618, 2.688, 5.81], [0.97, 7.788, 9.012], [1.5, 6.274, 9.236], [9.346, 10.406, 11.448], [4.386, 8.223, 7.736], [9.35, 0.424, 16.532], [6.209, 0.022, 7.655], [9.761, 0.616, 10.036], [0.701, 8.116, 7.478], [10.209, 9.089, 5.459], [10.288, 4.48, 10.103], [3.037, 3.262, 11.793], [6.171, 10.5, 6.025], [0.667, 1.459, 7.915], [8.274, 6.282, 10.608], [5.523, 1.038, 12.042], [4.044, 7.298, 10.243], [5.818, 1.536, 5.564], [7.659, 10.104, 5.45], [1.819, 3.884, 8.166], [4.148, 8.184, 6.114], [5.887, 1.155, 8.765], [1.2, 8.951, 6.173], [4.926, 4.071, 6.011], [9.696, 1.158, 8.506], [5.078, 9.391, 5.524], [1.37, 7.025, 16.575], [6.016, 4.323, 11.79], [1.77, 10.483, 6.185], [5.759, 2.565, 7.974], [3.926, 7.634, 17.604], [4.386, 2.374, 24.126], [0.386, 9.378, 22.538], [6.853, 4.146, 20.859], [1.544, 0.636, 20.841], [5.519, 9.23, 20.433], [7.052, 7.624, 23.023], [3.714, 2.202, 19.264], [4.388, 5.873, 24.125], [3.243, 0.625, 24.548], [9.512, 4.002, 20.35], [5.685, 7.623, 24.496], [0.88, 1.916, 18.732], [0.388, 5.876, 22.538], [5.636, 9.377, 22.539], [1.307, 9.338, 18.855], [0.433, 4.124, 24.493], [8.162, 2.374, 22.734], [8.164, 5.875, 22.733], [2.878, 4.104, 19.293], [6.849, 7.593, 20.823], [6.55, 10.073, 16.24], [6.23, 0.602, 20.787], [5.51, 5.783, 20.385], [9.413, 0.716, 20.762], [4.3, 7.395, 20.458], [8.492, 4.125, 24.546], [0.251, 5.901, 20.423], [5.633, 2.376, 22.539], [3.244, 7.625, 24.547], [8.507, 5.123, 13.31], [1.503, 7.659, 20.946], [0.383, 2.373, 22.535], [9.638, 2.373, 24.122], [3.242, 4.125, 24.55], [3.806, 9.195, 15.314], [5.684, 4.123, 24.495], [9.64, 9.374, 24.126], [1.858, 0.774, 16.713], [9.637, 5.873, 24.123], [0.436, 0.626, 24.495], [8.059, 4.133, 18.956], [1.801, 4.125, 23.022], [2.914, 9.375, 22.736], [0.065, 2.228, 20.551], [5.636, 5.874, 22.538], [8.374, 8.027, 17.009], [9.55, 7.588, 20.538], [1.796, 5.982, 19.109], [8.494, 0.626, 24.55], [4.388, 9.375, 24.124], [7.051, 0.625, 23.024], [6.341, 8.874, 18.565], [10.446, 9.509, 20.42], [8.167, 7.538, 19.028], [5.794, 7.442, 16.002], [2.911, 2.375, 22.737], [2.915, 5.874, 22.736], [5.547, 2.472, 20.335], [5.684, 0.626, 24.497], [1.8, 0.624, 23.021], [2.719, 7.854, 19.263], [6.448, 5.02, 15.841], [8.163, 9.375, 22.742], [1.803, 7.624, 23.022], [3.973, 2.336, 15.474], [8.494, 7.622, 24.549], [0.435, 7.626, 24.494], [7.05, 4.124, 23.022], [1.53, 4.059, 20.835], [2.546, 0.558, 18.724], [0.134, 1.823, 16.804], [8.587, 8.956, 11.369], [3.706, 5.483, 15.922], [7.19, 6.27, 14.542], [7.707, 7.766, 13.728], [5.005, 5.971, 16.926], [9.618, 5.012, 11.895], [0.164, 5.134, 16.751], [6.753, 2.682, 18.788], [6.019, 5.507, 12.848], [9.227, 5.822, 15.875], [8.854, 9.5, 18.996], [0.164, 3.78, 12.691], [9.382, 3.424, 17.485], [9.535, 5.909, 18.641], [2.396, 0.175, 13.629], [4.435, 5.218, 18.587], [5.266, 9.025, 16.982], [3.646, 6.933, 13.655], [3.716, 9.71, 19.762], [3.619, 0.597, 15.316], [1.126, 8.551, 14.382], [4.28, 4.172, 20.785], [6.9, 5.848, 18.782], [2.556, 3.404, 13.342], [0.506, 2.922, 15.177], [8.13, 9.763, 17.219], [2.54, 7.108, 15.041], [1.602, 4.08, 17.451]]}, "structure_after_r2SCAN": {"cell_angstrom": [10.5, 10.5, 30.0], "elements": "Si O Si O O Si Si O Si O O O O Si O Si O O O O Si O Si O O Si Si Si O O O O Si O O Si O O O Si O O O Si O Si O O O O O O O Si Si O O O O O O O Si Si Si O Si O O Si O O O Hf O O O Hf Hf O Hf O O O O O O O O O O Hf O O O Hf O O O Hf O O O O O Hf O O O Hf O Hf O Hf Hf O Hf O O O O O Hf Hf O Hf Hf O O O Hf O Hf Hf O O Hf O O O Hf O Hf Hf O O U O Ti Ti U O O O O O O O O O Ti O O U O O O O O Ti U O", "tags": "0000110001101111111110100001111010101101010011010100110011100000000011001221112122121221222111111121221122212212212212111222111122122112212221111111111111111111111111111111", "positions_angstrom": [[4.75, 7.036, 8.797], [2.42, 5.132, 6.051], [0.911, 1.338, 6.316], [9.968, 1.146, 5.547], [8.265, 0.777, 12.196], [7.302, 5.647, 9.429], [4.015, 5.354, 6.428], [6.361, 6.863, 9.007], [9.177, 10.267, 5.98], [10.04, 7.974, 9.668], [4.224, -0.528, 17.333], [8.077, 5.046, 8.149], [1.078, 4.891, 14.674], [4.23, 0.663, 11.072], [6.393, 4.618, 10.248], [1.375, 9.266, 13.091], [2.283, 4.159, 10.733], [10.25, 6.656, 11.989], [4.502, 0.855, 9.497], [2.082, 8.84, 9.536], [1.326, 4.669, 9.528], [4.184, 5.686, 8.037], [3.056, 8.443, 10.77], [8.884, 2.545, 8.261], [4.571, 6.675, 5.64], [6.017, 2.934, 6.403], [1.333, 4.062, 6.644], [6.98, 1.507, 11.564], [2.035, 8.253, 11.999], [4.575, 3.583, 11.711], [4.005, 9.608, 11.3], [9.097, 10.41, 7.62], [1.061, 3.463, 13.86], [2.568, 8.235, 5.659], [2.962, 1.602, 11.383], [8.727, 3.839, 7.288], [0.155, 10.083, 12.39], [7.004, 1.271, 9.944], [7.56, 3.459, 6.199], [9.281, 7.498, 10.986], [10.188, 4.301, 6.651], [7.088, 3.034, 12.059], [1.618, 2.688, 5.81], [0.97, 7.788, 9.012], [1.512, 6.275, 9.247], [9.357, 10.341, 11.45], [4.386, 8.223, 7.736], [9.527, -0.291, 16.236], [6.209, 0.022, 7.655], [9.759, 0.586, 10.046], [0.701, 8.116, 7.478], [10.209, 9.089, 5.459], [10.304, 4.456, 10.042], [3.04, 3.183, 11.752], [6.171, 10.5, 6.025], [0.667, 1.459, 7.915], [8.292, 6.246, 10.598], [5.52, 0.948, 12.045], [4.042, 7.264, 10.239], [5.818, 1.536, 5.564], [7.659, 10.104, 5.45], [1.819, 3.884, 8.166], [4.148, 8.184, 6.114], [5.887, 1.155, 8.765], [1.2, 8.951, 6.173], [4.926, 4.071, 6.011], [9.696, 1.158, 8.506], [5.078, 9.391, 5.524], [1.223, 6.545, 16.595], [6.02, 4.248, 11.789], [1.77, 10.483, 6.185], [5.759, 2.565, 7.974], [3.81, 7.065, 17.377], [4.328, 1.601, 23.968], [0.328, 8.604, 22.38], [6.807, 3.378, 20.697], [1.485, -0.118, 20.691], [5.414, 8.463, 20.302], [6.994, 6.851, 22.866], [3.629, 1.484, 19.147], [4.331, 5.099, 23.967], [3.185, -0.149, 24.39], [9.457, 3.237, 20.188], [5.627, 6.849, 24.338], [0.756, 1.072, 18.56], [0.33, 5.103, 22.38], [5.579, 8.603, 22.382], [1.261, 8.607, 18.691], [0.375, 3.35, 24.335], [8.104, 1.601, 22.577], [8.107, 5.101, 22.575], [2.85, 3.407, 19.138], [6.784, 6.832, 20.69], [6.65, 9.486, 16.295], [6.15, -0.162, 20.617], [5.473, 5.052, 20.219], [9.351, -0.059, 20.594], [4.213, 6.631, 20.293], [8.435, 3.351, 24.388], [0.166, 5.157, 20.278], [5.576, 1.602, 22.381], [3.186, 6.852, 24.389], [8.542, 4.956, 13.222], [1.439, 6.883, 20.772], [0.325, 1.6, 22.377], [9.58, 1.6, 23.965], [3.184, 3.352, 24.393], [3.922, 8.782, 15.135], [5.626, 3.35, 24.337], [9.583, 8.6, 23.968], [1.969, 0.223, 16.547], [9.579, 5.1, 23.965], [0.378, -0.148, 24.337], [8.003, 3.384, 18.786], [1.743, 3.351, 22.864], [2.856, 8.602, 22.578], [0.002, 1.462, 20.385], [5.579, 5.1, 22.38], [8.268, 7.212, 16.791], [9.474, 6.881, 20.356], [1.66, 5.222, 18.896], [8.437, -0.147, 24.392], [4.33, 8.601, 23.967], [6.993, -0.149, 22.867], [6.218, 8.0, 18.482], [10.408, 8.764, 20.25], [8.072, 6.83, 18.848], [5.667, 6.912, 15.815], [2.854, 1.602, 22.579], [2.857, 5.1, 22.578], [5.497, 1.714, 20.161], [5.626, -0.147, 24.339], [1.743, -0.15, 22.863], [2.643, 7.104, 19.075], [6.411, 4.558, 15.76], [8.105, 8.601, 22.584], [1.745, 6.851, 22.864], [3.987, 1.906, 15.514], [8.436, 6.848, 24.392], [0.377, 6.852, 24.336], [6.992, 3.351, 22.864], [1.481, 3.317, 20.667], [2.5, -0.158, 18.582], [0.198, 1.208, 16.58], [8.59, 8.885, 11.416], [3.566, 4.979, 15.73], [7.289, 5.935, 14.604], [7.858, 7.505, 13.942], [4.908, 5.362, 16.713], [9.688, 4.907, 11.824], [0.195, 4.482, 16.733], [6.673, 1.953, 18.603], [6.042, 5.387, 12.909], [9.219, 5.039, 15.844], [8.836, 8.772, 18.706], [0.127, 3.534, 12.569], [9.392, 2.723, 17.347], [9.464, 5.183, 18.516], [2.385, -0.071, 13.674], [4.34, 4.598, 18.402], [5.263, 8.429, 16.908], [3.312, 6.58, 13.572], [3.628, 8.95, 19.613], [3.766, 0.164, 15.245], [1.072, 8.285, 14.353], [4.254, 3.446, 20.605], [6.87, 5.098, 18.648], [2.547, 3.236, 13.299], [0.486, 2.468, 15.018], [8.325, 9.024, 16.904], [2.379, 6.735, 15.058], [1.588, 3.245, 17.33]]}, "run_times": ["melt and quench of 2 cells with the learned potential PET-MAD, 64 runs (172 atoms): 2,239 to 7,518 s each on 4 vCPUs (AMD EPYC, Intel Xeon).", "r²SCAN relaxation, 127 runs (172 atoms): 419 to 7,161 s each on 16 vCPUs (AMD EPYC, Intel Xeon).", "HSE06 single point, 3 runs (172 atoms): 728 to 854 s each on 16 vCPUs (AMD EPYC)."]}